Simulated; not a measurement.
{"formula": "NaMoO(P2O7)", "space_group": "P2_12_12_1", "property": "magnetic ground state among collinear orders", "method": {"name": "r²SCAN+U (U = 2.7 eV on Mo)", "program": "dft", "known_error": "On oxides and halides with a U in our tests, it told rightly whether a magnet has a net moment or is an antiferromagnet in 158 of 184, missed measured ordered moments by 0.3 μB on average, and gave an order to 10 of 11 that really have none. Its competing phases and elements may have used any of our builds. Put on one zero, their energies agreed within 0.13 meV per atom in nine of ten, but about one magnetic run in fifty ended in another state."}, "notes": ["The moments are spins alone, and a site's is that within a sphere whose radius is about 0.4 of its atom's shortest bond. That holds only a third to three quarters of a 4d or 5d ion's spin.", "A label such as O8 counts that element's sites, in the structure's order.", "The gap in r²SCAN+U may be too narrow, but a U on Mo or W can also open a gap in a crystal that is really a metal.", "A U can give moments to a compound with one d electron that really has none, as it does the metal SrVO₃, and VO₂, whose ions really pair."], "caution": "Some of these results are doubtful; see the notes after them.", "structure": {"cell": {"a": 5.195, "b": 10.506, "c": 11.381}, "sites": [["Na", "4a", 0.2111, 0.1852, 0.3795], ["Mo", "4a", 0.2726, 0.4148, 0.1419], ["P", "4a", 0.2599, 0.1366, 0.681], ["P", "4a", 0.2956, 0.0904, 0.0412], ["O", "4a", -0.0976, 0.5469, 0.5493], ["O", "4a", 0.0137, 0.6659, 0.7742], ["O", "4a", -0.0612, 0.9574, 0.5034], ["O", "4a", 0.0435, 0.8407, 0.2786], ["O", "4a", 0.1756, 0.7969, 0.07], ["O", "4a", 0.2134, 0.7709, 0.5694], ["O", "4a", 0.2646, 0.9828, 0.6618], ["O", "4a", 0.2454, 0.5581, 0.2044]], "relaxed_in": "r²SCAN+U (U = 2.7 eV on Mo)", "starting_structure": "a calculated one from the Materials Project"}, "values": {"magnetic_order": "antiferromagnetic", "kind_of_order_is_decided_in_this_method": true, "net_moment_μB_per_formula_unit": 0.0, "site_moments_μB": {"Mo": [0.43, -0.43], "O8": [0.1, -0.1]}, "list_of_orders": [{"order": "the ground state's order (spins opposed in all of the Mo–Mo pairs at 5.20 Å, none at 5.97 Å and half at 6.26 Å)", "energy_meV_per_magnetic_atom": -1.7}, {"order": "spins opposed in all of the Mo–Mo pairs at 5.20 Å, half at 5.97 Å and none at 6.26 Å", "energy_meV_per_magnetic_atom": -1.7}, {"order": "spins opposed in all of the Mo–Mo pairs at 5.20 Å, half at 5.97 Å and half at 6.26 Å", "energy_meV_per_magnetic_atom": -1.7}, {"order": "spins opposed in all of the Mo–Mo pairs at 5.20 Å, half at 5.97 Å and all at 6.26 Å", "energy_meV_per_magnetic_atom": -1.7}, {"order": "parallel spins", "energy_meV_per_magnetic_atom": 0}]}, "ground_state": {"method": "r²SCAN+U", "program": "dft", "energy_above_hull_meV_per_atom": 4}, "notes_on_the_results": {"notes": ["By their coarse meshes of k-points, the list's energies can be several meV off.", "The crystal's relaxation moved far from the starting structure.", "Spins are opposed in all of the Mo–Mo pairs at 5.20 Å and in half at 5.40 Å. The spins form alternating (110) layers, 4.7 Å apart.", "This is the lowest state found from 13 collinear starts. The list's distances and energies, per Mo, are from rougher runs with fewer k-points, on the structure relaxed from parallel spins. With the full k-points, and relaxed only where that promised a gain, this state lies 1.7 meV per Mo below parallel spins. Relaxing this order promised next to no gain, so its structure is the one to which the parallel start relaxed. The list leaves out further states, from −1.6 up.", "The electrons with a U may settle in several states, and this is the lowest that a search found in this cell."]}}